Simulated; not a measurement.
{"formula": "Rb2Ta(IO3)6", "space_group": "R-3", "property": "relaxed structure and formation energy", "method": {"name": "r²SCAN", "program": "our DFT code", "known_error": "On oxides and halides in our tests, it missed measured formation enthalpies by 0.07 eV per atom and volumes by 1% on average. Its competing phases and elements may have used any of our builds. Put on one zero, their energies agreed within 0.13 meV per atom in nine of ten, but about one magnetic run in fifty ended in another state."}, "notes": ["A learned potential took the relaxation's first steps, and DFT finished it. No distortion of lower symmetry was looked for, except any that an order of spins or orbitals brings, so the crystal may be unstable against one.", "The values with spin–orbit coupling rest on a further run, with no atom moved. All the others leave it out. In our tests on six compounds, our DFT code and VASP differed by 0.01 eV per atom on average in the coupling's effect on the formation energy.", "The hull is built from a list of measured and predicted phases of these elements, in the same method. Most of those were relaxed by a learned potential and then loosely by DFT, which in a few left the potential's cell as it was.", "In our tests the cohesive energies of 22 transition metals missed by 0.4 eV per atom on average, and a compound carries its elements' errors in proportion.", "The states at the Fermi level are averaged over about 0.1 eV.", "A label such as O1 counts that element's sites, in the structure's order.", "The formation energy is relative to bcc Rb, bcc Ta, solid I₂ and O₂ molecules.", "Our list of phases has no other structure of this formula, so none was compared."], "caution": "Some of these results are doubtful; see the notes after them.", "structure": {"cell": {"a": 11.535, "c": 11.52}, "sites": [["Rb", "6c", 0, 0, 0.3332], ["Ta", "3a", 0, 0, 0], ["I", "18f", 0.0152, 0.3981, 0.7766], ["O", "18f", 0.0469, 0.5787, 0.3608], ["O", "18f", 0.0651, 0.5421, 0.1247], ["O", "18f", 0.0639, 0.159, 0.1025]], "relaxed_in": "r²SCAN", "before_relaxation": {"source": "a guess, made by putting other elements into another crystal's structure, and relaxing or resizing it with learned potentials", "space_group": "R-3", "cell": {"a": 11.517, "c": 11.709}, "sites": [["Rb", "6c", 0, 0, 0.3291], ["Ta", "3a", 0, 0, 0], ["I", "18f", 0.014, 0.4038, 0.778], ["O", "18f", 0.049, 0.5775, 0.3592], ["O", "18f", 0.0663, 0.5353, 0.1227], ["O", "18f", 0.0674, 0.1582, 0.1018]]}}, "values": {"formation_energy_eV_per_atom": -0.849, "energy_above_hull_meV_per_atom": 45, "cohesive_energy_eV_per_atom": 3.37, "band_gap_eV": 0.0, "states_at_fermi_level_per_eV_per_atom": 0.23, "unenhanced_sommerfeld_coefficient_mJ_per_K2_per_mol_of_atoms": 0.54, "density_g_per_cm3": 5.26, "volume_Å3_per_atom": 16.39, "magnetic_order": "none", "formation_energy_with_spin_orbit_eV_per_atom": -0.837, "band_gap_with_spin_orbit_eV": 0.0, "states_at_fermi_level_with_spin_orbit_per_eV_per_atom": 0.24, "dimensions_of_bonding": 3, "is_polar": false, "nearest_neighbours_Å": {"I–O": 1.81, "Ta–O": 1.99, "Rb–O": 2.95}, "neighbours": {"Rb": "9 O (3 at 2.95, 3 at 3.04 and 3 at 3.10 Å) [3 more O at 3.60 Å]", "Ta": "6 O at 1.99 Å [TaO₆ octahedron]", "I": "3 O (2 at 1.81 and 1 at 1.93 Å) [IO₃ trigonal pyramid]", "O1": "1 I at 1.81 Å and 1 Rb at 2.95 Å", "O2": "1 I at 1.81 Å and 1 Rb at 3.04 Å", "O3": "1 I at 1.93 Å, 1 Ta at 1.99 Å (I–O–Ta 137°) and 1 Rb at 3.10 Å"}, "shortest_distances_of_other_pairs_Å": {"Rb–Ta": 3.84, "Rb–Rb": 3.84}, "lowest_mixture_of_other_formulas": [{"formula": "Rb3Ta(IO3)8", "space_group": "P31c", "share_of_atoms": 0.889, "formation_energy_eV_per_atom": -0.841, "structure_is_by_analogy": true}, {"formula": "I2O5", "space_group": "P2_1/c", "share_of_atoms": 0.06, "formation_energy_eV_per_atom": -0.221, "structure_is_from": "the Materials Project"}, {"formula": "Ta2O5", "space_group": "C2/c", "share_of_atoms": 0.043, "formation_energy_eV_per_atom": -3.09, "structure_is_by_analogy": true}, {"formula": "I2", "share_of_atoms": 0.007}], "energy_above_that_mixture_meV_per_atom": 45}, "notes_on_the_results": {"notes": ["Through its 6 O, Ta shares corners with 6 I. Through its 3 O, I shares a corner with 1 Ta. That count leaves out Rb.", "The relaxed crystal is itself among the listed phases, one built by analogy with a form of Rb₂TiI₆O₁₈.", "Weak moments appear on a coarse mesh of k-points, but the finest leaves only a net 0.20 μB in its cell of 27 atoms, which counts as a trace.", "Its Fermi level lies about 0.2 eV above a gap of about 3.3 eV, with 1 electron between them for every 27 atoms. A functional without exact exchange, or a high symmetry, can spread out a carrier that the real crystal traps."]}, "run_times": {"relaxation_and_ground_state": ["The learned potential PET-MAD, first guess at the structure, which DFT may not use (27 atoms): 13 s on 4 vCPUs (AMD EPYC).", "Our DFT code, r²SCAN single point, 2 runs (27 atoms): 21 s (54 k-points, light settings) and 30 s (3×3×3 k-mesh, spin-polarised) on 4 vCPUs (Intel Xeon).", "Our DFT code, r²SCAN single point, 6 runs (27 atoms, spin-polarised): from 9 s (54 k-points, light settings) to 80 s (250 k-points) on 16 vCPUs (Intel Xeon), summing to 3.9 min.", "Our DFT code, r²SCAN relaxation (27 atoms, 100 k-points, spin-polarised, 8 steps): 45 s on 16 vCPUs (Intel Xeon).", "Our DFT code, r²SCAN single point with band energies (27 atoms, 5×5×5 k-mesh, bands at 108 k-points): 21 s on 16 vCPUs (Intel Xeon).", "Our DFT code, r²SCAN single point with density of states (27 atoms, 54 k-points, 432-point k-mesh for the density of states): 54 s on 16 vCPUs (Intel Xeon).", "Our DFT code, r²SCAN+SOC single point with density of states (27 atoms, 54 k-points, 432-point k-mesh for the density of states): 87 s on 16 vCPUs (Intel Xeon).", "Together these used 2.0 vCPU-hours."]}}